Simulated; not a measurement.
{"formula": "Rb3NaCu2F9", "space_group": "P-3m1", "property": "relaxed structure and formation energy", "method": {"name": "r²SCAN", "program": "dft", "known_error": "On oxides and halides in our tests, it missed measured formation enthalpies by 0.07 eV per atom and volumes by 1% on average. Its competing phases and elements may have used any of our builds. Put on one zero, their energies agreed within 0.13 meV per atom in nine of ten, but about one magnetic run in fifty ended in another state."}, "notes": ["A learned potential took the relaxation's first steps, and DFT finished it. No distortion of lower symmetry was looked for, except any that an order of spins or orbitals brings, so the crystal may be unstable against one.", "The hull is built from a list of measured and predicted phases of these elements, in the same method. Most of those were relaxed by a learned potential and then loosely by DFT, which in a few left the potential's cell as it was.", "In our tests the cohesive energies of 22 transition metals missed by 0.4 eV per atom on average, and a compound carries its elements' errors in proportion.", "A label such as Rb1 counts that element's sites, in the structure's order.", "The formation energy is relative to bcc Rb, bcc Na, fcc Cu and F₂ molecules.", "Our list of phases has no other structure of this formula, so none was compared.", "Its gap is called direct or indirect in the zone of the magnetic cell, which is twice as large as the crystal's primitive cell and folds its bands.", "r²SCAN can choose the wrong magnetic order, or give one to a crystal that really has none."], "caution": "Some of these results are doubtful; see the notes after them.", "values": {"formation_energy_eV_per_atom": -2.508, "energy_above_hull_meV_per_atom": 24, "cohesive_energy_eV_per_atom": 3.78, "band_gap_eV": 0.58, "gap_is_direct": false, "least_direct_gap_eV": 0.63, "density_g_per_cm3": 4.53, "volume_Å3_per_atom": 14.12, "magnetic_order": "antiferromagnetic", "kind_of_order_is_decided_in_this_method": true, "net_moment_μB_per_formula_unit": 0.0, "dimensions_of_bonding": 3, "is_polar": false, "nearest_neighbours_Å": {"Cu–F": 1.92, "Na–F": 2.26, "Rb–F": 2.86}, "neighbours": {"Rb1": "12 F (6 at 2.86 and 6 at 2.92 Å) [RbF₁₂ cuboctahedron]", "Rb2": "12 F (6 at 2.93, 3 at 2.94 and 3 at 3.00 Å) [RbF₁₂ cuboctahedron]", "Na": "6 F at 2.26 Å [NaF₆ octahedron]", "Cu": "6 F (3 at 1.92 and 3 at 2.03 Å) [CuF₆ octahedron]", "F1": "2 Cu at 2.03 Å (180° apart) and 4 Rb (2 at 2.92 and 2 at 3.00 Å)", "F2": "1 Cu at 1.92 Å, 1 Na at 2.26 Å and 4 Rb (1 at 2.86, 2 at 2.93 and 1 at 2.94 Å)"}, "shortest_distances_of_other_pairs_Å": {"Rb–Na": 3.55, "Rb–Cu": 3.55}, "lowest_mixture_of_other_formulas": [{"formula": "Rb4NaCu3F12", "space_group": "I4/mmm", "share_of_atoms": 0.667, "formation_energy_eV_per_atom": -2.499, "structure_is_from": "Alexandria"}, {"formula": "Rb2NaCuF6", "space_group": "Fm-3m", "share_of_atoms": 0.333, "formation_energy_eV_per_atom": -2.599, "structure_is_from": "the Materials Project"}], "energy_above_that_mixture_meV_per_atom": 24}, "structure": {"cell": {"a": 5.83, "c": 7.197}, "sites": [["Rb", "1a", 0, 0, 0], ["Rb", "2d", "1/3", "2/3", 0.3443], ["Na", "1b", 0, 0, 0.5], ["Cu", "2d", "1/3", "2/3", 0.843], ["F", "3e", 0.5, 0, 0], ["F", "6i", 0.1779, 0.8221, 0.6903]], "relaxed_in": "r²SCAN", "before_relaxation": {"source": "a calculated one from the Alexandria database", "space_group": "P-3m1", "cell": {"a": 5.954, "c": 7.331}, "sites": [["Rb", "1a", 0, 0, 0], ["Rb", "2d", "1/3", "2/3", 0.3408], ["Na", "1b", 0, 0, 0.5], ["Cu", "2d", "1/3", "2/3", 0.8411], ["F", "3e", 0.5, 0, 0], ["F", "6i", 0.1784, 0.8216, 0.689]]}}, "notes_on_the_results": {"notes": ["Through its 6 F, Na shares corners with 6 Cu. Through its 6 F, Cu shares corners with 3 Na and 3 Cu (Cu–F–Cu 180°). That count leaves out Rb.", "In its magnetic order, a distortion strains the crystal by up to 1.8% and shifts atoms by up to 0.05 Å, which is averaged out in the structure that is given. Before that averaging, Cu has 6 F at 1.88 to 2.08 Å.", "Without a U, the gap in r²SCAN of a compound with moments on an open d shell can be several times too narrow."]}, "run_times": {"relaxation_and_ground_state": ["The learned potential PET-MAD, first guess at the structure, which DFT may not use (15 atoms): 10 s on 4 vCPUs (AMD EPYC).", "r²SCAN single point, 5 runs (15 atoms): from 8 s (144 k-points, light settings) to 19 s (144 k-points, spin-polarised, light settings) on 4 vCPUs (Intel Xeon), summing to 61 s.", "r²SCAN single point, 16 runs (spin-polarised): from 7 s (15 atoms, 100 k-points, light settings) to 39 s (30 atoms, 72 k-points, light settings) on 16 vCPUs, summing to 4.7 min.", "r²SCAN relaxation, 5 runs (spin-polarised): from 19 s (15 atoms, 180 k-points, 2 steps) to 39 s (30 atoms, 48 k-points, 7 steps) on 16 vCPUs, summing to 2.3 min.", "r²SCAN single point with band energies, 2 runs (30 atoms, 90 k-points, spin-polarised): 60 s (bands at 52 k-points) and 76 s (bands at 119 k-points) on 16 vCPUs (Intel Xeon).", "Together these used 2.5 vCPU-hours."]}}